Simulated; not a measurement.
{"fragment": "CH3", "formula": "CH3", "covered_by": "Cl*, 10 in the cell, or 8.9 a nm²", "face": "Mo(110)", "about": "Part of a network of reactions for the thermal atomic layer deposition of Mo on itself. The slab was cut from the crystal at rev-vdW-DF2's lattice (a = 3.149 Å), and is 6.7 Å thick, with its lowest 50% of atoms held. In rev-vdW-DF2's tests of this slab with Cl, CO and an adatom, a finer k-mesh than the energies' moved an energy of adsorption by up to 0.03 eV (1.5%), a wider cell (where the site was the same) by 0.02 eV (0.8%), and more held layers by 0.02 eV (0.9%), where the percentages are of those energies' mean size. ", "method": "Plane-wave PAW DFT in our DFT code. rev-vdW-DF2 made the structures and vibrations, from starts that learned potentials proposed, and r²SCAN+rVV10, optB88-vdW and RPBE are single points on those structures. optB88-vdW is close kin to rev-vdW-DF2, so their agreement shows little. RPBE has no dispersion, so it binds large fragments too weakly, to the slab and to each other. A star marks what is adsorbed. Energies are electronic, with no zero-point energy unless they say so. PET-MAD ran with D3 dispersion. The slab is Mo64, with its lowest 32 atoms held, in a cell of 1.12 nm² by 22.5 Å, with a dipole correction. Its k-mesh is 2×2 shifted for structures and 3×3 for energies, which are extrapolated from a Gaussian smearing of 0.2 eV. Each energy had a search for lower electronic states. rev-vdW-DF2's also tested for a magnet, and the other methods have spin only where it found one. In a bond or a structure the slab's atoms are marked (s) and the layer's (l), and z is from the slab's highest atom under the layer alone. Atoms count as bonded within 1.22 times the sum of their covalent radii plus 0.1 Å, and hollows of different stacking aren't told apart. Wavenumbers are with the slab held still, so by the reduced mass the stretch of a bond to one of its atoms is too low, by up to about half where that atom is much the lighter. The layer is held still too, so the stretch of a heavy atom's bond to one of its light atoms can be several times too low. The layer's copies are spectators, and whatever the equation names is added to them. Every structure has that same count, which stay whole on the slab but are arranged anew, and its energy is taken against the layer alone, as its own search arranged it, which needn't be the lowest way. What is added can squeeze the spectators into the rest of a small cell, which can cost more than on a wide face at this coverage. Only a metal atom that is added, bare or in a complex, may bond to spectators, and not if one of its ligands is their like. Any other bond to one counts as another species, and so as another step. Whether such a layer would form, or last at a process's temperature, isn't tested here.", "the_layer_alone_in_rev-vdW-DF2": {"copies_by_their_bonds": {"Cl to 3 Mo": 10}}, "known_errors": ["Against 9 binding energies of H, O and small molecules on Ru, Rh and Ir, derived from measurements, the mean absolute error was 0.33 eV (29% of the mean size) in rev-vdW-DF2, 0.49 (43%) in r²SCAN+rVV10, 0.33 (29%) in optB88-vdW and 0.29 (25%) in RPBE. In rev-vdW-DF2, all of them were too strong. RPBE's error is mostly that of NH₃ and two alkanes, which it binds too weakly or not at all. In rev-vdW-DF2, 7 differences between them of over 0.2 eV (0.61 on average) were 25% off, and 100% had the right sign. So rev-vdW-DF2 missed our pass mark (0.2 eV and 25%, with differences under 50% off and 85% right in sign). Trends between faces are barely tested. No measured case had a halogen, a precursor or a large ligand, or was on Mo or a compound.", "That check is of clean faces. Among spectators only two values were checked, water's binding among O on Ru and CO's barrier to burning among O on Rh (with 0.44 of a layer, against the measured 0.5), and the mean absolute error was 0.18 eV (20% of the mean size) in rev-vdW-DF2, 0.33 (37%) in r²SCAN+rVV10, 0.18 (21%) in optB88-vdW and 0.27 (30%) in RPBE. These are too few for a pass.", "A lower arrangement may exist. A fragment that is no step's reactant has seldom had such a start.", "Of 161 random states and tops on covered faces, a search twice as long from another seed found one lower by over 0.1 eV for 29 (18%), by 1.12 eV at most, and only a higher one for 25. It found one for 1 of the 2 that had none.", "In 14 random cases with no spin in the narrower cells, VASP's r²SCAN+rVV10 gave the saddles' heights over their two ends within 0.008 eV of this program's on average (1.0% of their mean size), and 0.04 eV at worst."], "search": "The learned potential PET-MAD relaxed 72 starts, and then 32 changes to the lowest. Some were set aside, as it bonded to a spectator (22 starts); a spectator rose out of contact with the slab (2 starts). Another learned potential relaxed the lowest again. DFT relaxed 6 of the proposed structures. The given state is from one that was taken from the path of a step.", "reaction": "CH3(g) → CH3*", "its_energy_eV": {"covered": {"rev-vdW-DF2": -1.14, "r²SCAN+rVV10": -1.06, "optB88-vdW": -1.02, "RPBE": -0.15, "range": "0.99 eV, 118% of their mean size (0.12 eV without RPBE)", "signs": "agree"}, "clean": {"rev-vdW-DF2": -2.68, "r²SCAN+rVV10": -2.65, "optB88-vdW": -2.58, "RPBE": -2.04}}, "rise_from_the_clean_face_eV": {"rev-vdW-DF2": 1.54, "r²SCAN+rVV10": 1.59, "optB88-vdW": 1.56, "RPBE": 1.89, "range": "0.35 eV, 21% of their mean size (0.05 eV without RPBE)", "signs": "agree"}, "in_rev-vdW-DF2": {"bonded": "C to 2 Mo; H to 1 Mo", "bonded_on_the_clean_face": "C to 3 Mo", "bonds_to_the_slab_Å": {"C1–Mo(s)": [2.29, 2.37], "H3–Mo(s)": [2.09]}, "own_bonds_Å": {"C1–H2": 1.1, "C1–H3": 1.14, "C1–H4": 1.1}, "bader_charge_e": -0.41, "bader_charges_e": {"C1": -0.43, "H2": 0.02, "H3": -0.03, "H4": 0.03}, "work_function_eV": {"the_layer_alone": 4.63, "with_it": 4.54}, "wavenumbers_cm-1": "199 299 308 404 653 714 1261 1292 1414 2603 2956 3012", "to_the_nearest_spectators_Å": ["H4–Cl(l) 2.52", "H2–Cl(l) 2.79", "H4–Cl(l) 2.98"], "structure_Å": "C1 0.00 0.00 1.86; H2 0.98 0.06 2.36; H3 -0.33 1.09 1.82; H4 -0.73 -0.46 2.55; Mo(s) -0.68 0.88 -0.23; Mo(s) 0.25 -1.51 0.15; Cl(l) -1.24 -2.80 1.76; Cl(l) 2.48 2.33 1.73; Cl(l) -3.57 -0.89 1.75"}, "run_times": ["a search for a fragment's layers with the learned potential PET-MAD (80 atoms): 1,005 s on 16 vCPUs (AMD EPYC).", "anneals by molecular dynamics, and relaxations with a learned potential, and not DFT (74 atoms): 76 s on one shared H100.", "relaxations with a learned potential, and not DFT, 2 runs (74 to 78 atoms): 2 s each on one shared H100.", "rev-vdW-DF2 relaxation of a slab in our DFT code, 11 runs (74 to 78 atoms): 46 to 306 s each on 16 vCPUs (AMD EPYC, Intel Xeon).", "rev-vdW-DF2 single point on a slab in our DFT code, with a search for lower electronic states, 3 runs (74 to 78 atoms): 24 to 687 s each on 16 vCPUs (AMD EPYC, Intel Xeon).", "a search for a fragment's poses with the learned potential PET-MAD (68 atoms): 51 s on 16 vCPUs (AMD EPYC).", "a search for a fragment's poses among spectators with the learned potential PET-MAD (78 atoms): 366 s on 16 vCPUs (Intel Xeon).", "r²SCAN+rVV10 single point on a slab in our DFT code, with a search for lower electronic states, 2 runs (74 to 78 atoms): 142 to 212 s each on 16 vCPUs (AMD EPYC).", "optB88-vdW single point on a slab in our DFT code, with a search for lower electronic states, 2 runs (74 to 78 atoms): 40 to 53 s each on 16 vCPUs (AMD EPYC).", "RPBE single point on a slab in our DFT code, with a search for lower electronic states, 2 runs (74 to 78 atoms): 28 to 61 s each on 16 vCPUs (AMD EPYC).", "rev-vdW-DF2 force constants of an adsorbate by finite differences in our DFT code (78 atoms): 317 s on 16 vCPUs (AMD EPYC)."]}